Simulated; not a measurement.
{"formula": "Y2MgTe4", "space_group": "Fd-3m", "property": "Bader charges", "method": {"name": "r²SCAN+rVV10, with Bader's analysis of the density", "program": "our DFT code", "known_error": "In our tests on over 100 crystals, our DFT code's and VASP's mean charges of an element differed by 0.01 e in the median, and by about 0.3 e at most, in perchlorates, where our DFT code's match a calculation with all the electrons."}, "notes": ["A Bader charge is not an oxidation state: in a salt it's usually smaller, and in an alloy it also counts how the atoms share the space.", "Our own script averages the atoms' charges, and gives any maximum of the density on a bond between two like atoms of a non-metal or metalloid to those atoms.", "The values leave out spin–orbit coupling.", "The remaining notes are on the crystal's structure and ground state.", "Without spin–orbit coupling, a narrow gap in r²SCAN+rVV10 of a compound of Sb, Te, Hg or Tl can be too wide as well as too narrow.", "With spin–orbit coupling a gap in r²SCAN+rVV10 is usually too narrow, so it needn't be nearer the real one than the gap without."], "values": {"mean_charges_e": {"Y": 1.88, "Mg": 1.61, "Te": -1.34}, "mean_basin_volumes_Å3": {"Y": 16.4, "Mg": 7.8, "Te": 50.6}}, "structure": {"origin_choice": 2, "cell": {"a": 12.484}, "sites": [["Y", "16c", 0, 0, 0], ["Mg", "8b", 0.375, 0.375, 0.375], ["Te", "32e", 0.246, 0.246, 0.246]], "relaxed_in": "r²SCAN+rVV10", "starting_structure": "a calculated one, made by putting other elements into a structure from the Materials Project or the Crystallography Open Database and relaxing it with the learned potential PET-OMat"}, "ground_state": {"method": "r²SCAN+rVV10", "program": "our DFT code", "energy_above_hull_meV_per_atom": 12, "magnetic_order": "none"}, "run_times": {"this_property": ["Our DFT code, r²SCAN+rVV10 single point with Bader charges (14 atoms, 5×5×5 k-mesh): 26 s on 4 vCPUs (AMD EPYC)."]}}